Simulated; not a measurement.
{"formula": "GdYF6", "space_group": "P-6", "property": "effective masses", "method": {"name": "r²SCAN without spin–orbit coupling or phonons, as the bare bands' conductivity masses, averaged over each edge's carriers at 300 K", "program": "The DFT code and BoltzTraP2 26.3.1"}, "notes": ["A carrier's mass is the harmonic mean over directions.", "The distance to the next band is the least at one k-point, among the states within 0.1 eV of the edge.", "A density-of-states mass is that of one band with both spins which would hold as many carriers.", "Spin–orbit coupling on its heavy atoms can change the masses markedly.", "The moments are held in their order, which a real crystal may have lost at 300 K. Another order, even of nearly the same energy, can halve or double a heavy mass.", "Values are capped at 50 mₑ. A heavier mass is only rough, and the interpolation's noise can make it far too light.", "The remaining notes are on the crystal's structure and ground state.", "The gap of a halide in r²SCAN is typically 25 to 35% too narrow, by our tests.", "r²SCAN can choose the wrong magnetic order, or give one to a crystal that really has none."], "caution": "Some of these results are doubtful; see the notes after them.", "values": {"electron_mass_mₑ": "over 50", "electron_masses_by_direction_mₑ": {"in the ab plane": "over 50", "along c": 21}, "electron_density_of_states_mass_mₑ": 24, "effective_density_of_conduction_states_at_300_K_per_cm3": 2.9e+21, "conduction_bottom_at": "A", "distance_to_the_next_conduction_band_of_its_spin_eV": 0.02, "distance_to_the_conduction_bottom_of_the_other_spin_eV": 2.14, "hole_mass_mₑ": 12, "hole_masses_by_direction_mₑ": {"in the ab plane": 19, "along c": 6.9}, "hole_density_of_states_mass_mₑ": 9.1, "effective_density_of_valence_states_at_300_K_per_cm3": 6.9e+20, "valence_top_at": "K", "distance_to_the_next_valence_band_of_its_spin_eV": 0.03, "distance_to_the_valence_top_of_the_other_spin_eV": 0.21}, "structure": {"cell": {"a": 5.922, "c": 3.618}, "sites": [["Gd", "1a", 0, 0, 0], ["Y", "1d", "1/3", "2/3", 0.5], ["F", "3j", 0.0738, 0.4232, 0], ["F", "3k", 0.2621, 0.2523, 0.5]], "relaxed_in": "r²SCAN", "starting_structure": "a calculated one from the Open Quantum Materials Database"}, "ground_state": {"method": "r²SCAN", "program": "dft", "energy_above_hull_meV_per_atom": 21, "magnetic_order": "ferromagnetic", "kind_of_order_is_decided_in_this_method": false}, "notes_on_the_results": {"notes": ["Electrons, whose edge lies at A: 3400 mₑ in the ab plane and 21.4 along c, with a harmonic mean of 63. Their density-of-states mass, that of one band with both spins which would hold as many carriers as all their valleys do, is 23.7 mₑ. At the edge's own wavevector, the next band of its spin lies 0.08 eV higher. Among the states within 0.1 eV of the edge, that vertical distance falls to about 0.02 eV. The other spin's edge lies about 2.14 eV higher.", "HSE06 puts the valence top at M, so the holes' masses may differ from these.", "The conduction bottom is probably gadolinium's empty 4f level, as it chiefly was in 161 of the 162 similar crystals with such heavy electrons whose edges we analysed. The electrons' masses then depend strongly on where that level falls, and in one repeat a second code's was nearly three times as heavy.", "The remaining notes are on the crystal's structure and ground state.", "The magnetic order is undecided, since the lowest states are too close to rank with confidence.", "The gap depends on the order: in r²SCAN and on the same k-points, another state, with opposed spins and no net moment, has a gap that is 0.18 eV wider."], "on_the_method": {"known_error": "We have no test on magnets or on bands as narrow as its electrons' and holes', whose masses depend strongly on the functional, and whose real carriers often hop as small polarons."}}, "run_times": {"this_property": ["r²SCAN single point with band energies, 4 runs (8 atoms, 490 k-points, spin-polarised): from 7 s (bands at 94 k-points) to 33 s (bands at 320 k-points) on 16 vCPUs, summing to 89 s.", "BoltzTraP2, band interpolation and Boltzmann transport (8 atoms, 19 bands, 117 irreducible k-points): 10 s on 4 vCPUs (AMD EPYC).", "Together these used 24 vCPU-minutes."]}}